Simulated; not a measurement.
{"series": "XPS lines: the dangling bonds of one stack, in a stack of SiO₂ on relaxed Si₀.₅Ge₀.₅(001)", "what_changes": "its site. The atom with the hole differs too, as each member says", "about": "These values are gathered from the members' own records, and the series may have further members that aren't given here. A pair of members is compared in the methods that have both. The methods disagree on it if two put it in opposite orders, each by more than any stated margin, and it's otherwise too close to tell if one is within that margin. Signs are counted likewise. A percentage is null where the mean size is within the margin. Agreement between methods doesn't show that they're right.", "quantities": [{"quantity": "the change that the defect makes in an atom's Ge 2p binding energy, in eV, with the defect in charge −1", "methods_and_checks": ["XPS binding energies by ΔSCF in VASP 6.6.1, with plane waves to 420 eV and PAW potentials, in the screened hybrid HSE06, the meta-GGA r²SCAN and the GGA PBEsol, each self-consistent. A binding energy is the total energy with one core electron taken from one atom, less the ground state's, with the atoms held. The valence electrons relax about the hole. The hole is spherical and has no spin, and the other core electrons are frozen, so there are no multiplets, spin–orbit splittings, satellites or widths. The structures were relaxed beforehand in our DFT code's HSE06. The runs have the one k-point (¼, ¼, ¼). The electron leaves the cell, and the hole's periodic images are removed by this study's own solution of Komsa and Pasquarello's model, with the layers' calculated optical permittivities. That leaves a lone hole at its nearest interface, with the thick layer on each side going on for ever, and with any layer of under 8.5 Å between them as it is. No layer has free carriers. The defect has the lowest form that a search found near its site, from starts that were built by rule or proposed by learned potentials. It's named as it was built, and its bonds show what it became. Only a few of the added and near atoms have a hole. Most near ones were picked for a bond to an added atom or for the largest change of their potential in our DFT code, so they aren't typical. Each charge has the spin that a search for lower electronic states found in our DFT code, and keeps it with the hole. Of the charges that stayed at the defect, those given are up to three that HSE06 has lowest as the Fermi level crosses the gap of Si₀.₅Ge₀.₅, with the one at its top, and the neutral one of a bare O vacancy. None under −4 was tried, and those over +4 only for some impurities and added protons. The defect's own images are removed by that model too, with static permittivities, and its cell is lined up with the clean stack at the far atoms. Each binding energy is calculated as a difference from the same line in a gas. A shift uses no measured value. The valence edge of Si₀.₅Ge₀.₅ is its bulk's, at the layer's middle in the clean stack, in each functional's own bands, and a crystal's includes spin–orbit coupling. Its distance from this cell's last filled level is our DFT code's, with r²SCAN's for PBEsol. A measurement from the Fermi level is higher by that level's height over the edge. Against measurements, this study's HSE06 values (r²SCAN's at metals) were off on average by 0.32 eV (28.4%) in 55 shifts of atoms at interfaces or defects (with the right sign in 50 of the 51 of 0.3 eV or more), 0.33 eV (12.1%) in 16 shifts between layers (with the right sign in 16 of the 16 of 0.3 eV or more) and 0.42 eV (42% of a typical shift of 1 eV) in 38 lines counted from another element's or from a metal's Fermi level. Our marks are 25% with nine right signs in ten for each of the first two groups, and 0.5 eV for the third. By those, the first misses. Without GeO₂'s values, whose miss led us to change Ge's PAW file, the first group was 0.29 eV (26.6%) off, and the first misses. 49 more measured values have no calculated one. A measured peak's assignment to a bonding is itself often inferred, and some were measured on another shell, as Ga's and Ge's 3d. Of the shifts in the first two groups, Ge's 5 were 0.70 eV (39%) off, too small. As a test of the frozen core, HSE06's shifts between gas molecules were set against all-electron ΔSCF in PySCF: Ge 2p was, on average over 4 shifts, 0.04 eV (1%) too large. Each value is one atom's, in one small model, and atoms of one bonding differ by a few tenths of an eV in a glass. The core is frozen but for the hole."], "members": [{"member": "a dangling bond on Ge, backed by two Si and one Ge (built at H106), 0.7 Å into the Si₀.₅Ge₀.₅ from interface 1: Ge102, 0.0 Å from the defect's centre, with bonds to two Si and one Ge", "HSE06": -1.46, "r²SCAN": -1.45, "PBEsol": -1.26}, {"member": "a dangling bond on Ge, backed by two Si and one Ge (built at H107), 1.0 Å into the Si₀.₅Ge₀.₅ from interface 1: Ge100, 0.0 Å from the defect's centre, with bonds to two Si and one Ge", "HSE06": -1.31, "r²SCAN": -1.3, "PBEsol": -1.1}, {"member": "a dangling bond on Ge, backed by two Si and one Ge (built at H109), 0.3 Å into the Si₀.₅Ge₀.₅ from interface 2: Ge3, 0.0 Å from the defect's centre, with bonds to two Si and one Ge", "HSE06": -1.52, "r²SCAN": -1.5, "PBEsol": -1.31}], "agreement": {"margin": 0.1, "all methods": {"on_each_member's_sign": {"agree": 3, "disagree": 0}, "on_each_pair's_order": {"agree": 2, "disagree": 0, "too_close_to_tell": 1}}, "r²SCAN against HSE06": {"on_each_member's_sign": {"agree": 3, "disagree": 0}, "on_each_pair's_order": {"agree": 2, "disagree": 0, "too_close_to_tell": 1}, "mean_difference": 0.0133, "mean_absolute_difference_as_percent_of_the_mean_size": 0.9, "mean_absolute_difference_in_changes_between_members_as_percent_of_their_mean_size": 4.8}, "PBEsol against HSE06": {"on_each_member's_sign": {"agree": 3, "disagree": 0}, "on_each_pair's_order": {"agree": 2, "disagree": 0, "too_close_to_tell": 1}, "mean_difference": 0.207, "mean_absolute_difference_as_percent_of_the_mean_size": 14.5, "mean_absolute_difference_in_changes_between_members_as_percent_of_their_mean_size": 4.8}}}, {"quantity": "the change that the defect makes in an atom's O 1s binding energy, in eV, with the defect in charge −1", "methods_and_checks": ["XPS binding energies by ΔSCF in VASP 6.6.1, with plane waves to 420 eV and PAW potentials, in the screened hybrid HSE06, the meta-GGA r²SCAN and the GGA PBEsol, each self-consistent. A binding energy is the total energy with one core electron taken from one atom, less the ground state's, with the atoms held. The valence electrons relax about the hole. The hole is spherical and has no spin, and the other core electrons are frozen, so there are no multiplets, spin–orbit splittings, satellites or widths. The structures were relaxed beforehand in our DFT code's HSE06. The runs have the one k-point (¼, ¼, ¼). The electron leaves the cell, and the hole's periodic images are removed by this study's own solution of Komsa and Pasquarello's model, with the layers' calculated optical permittivities. That leaves a lone hole at its nearest interface, with the thick layer on each side going on for ever, and with any layer of under 8.5 Å between them as it is. No layer has free carriers. The defect has the lowest form that a search found near its site, from starts that were built by rule or proposed by learned potentials. It's named as it was built, and its bonds show what it became. Only a few of the added and near atoms have a hole. Most near ones were picked for a bond to an added atom or for the largest change of their potential in our DFT code, so they aren't typical. Each charge has the spin that a search for lower electronic states found in our DFT code, and keeps it with the hole. Of the charges that stayed at the defect, those given are up to three that HSE06 has lowest as the Fermi level crosses the gap of Si₀.₅Ge₀.₅, with the one at its top, and the neutral one of a bare O vacancy. None under −4 was tried, and those over +4 only for some impurities and added protons. The defect's own images are removed by that model too, with static permittivities, and its cell is lined up with the clean stack at the far atoms. Each binding energy is calculated as a difference from the same line in a gas, and put on an absolute scale by the measured O 1s at 539.9 eV in H₂O (as given in Huang, J. Chem. Theory Comput., 20, 7990, 2024). A shift uses no measured value. The valence edge of Si₀.₅Ge₀.₅ is its bulk's, at the layer's middle in the clean stack, in each functional's own bands, and a crystal's includes spin–orbit coupling. Its distance from this cell's last filled level is our DFT code's, with r²SCAN's for PBEsol. A measurement from the Fermi level is higher by that level's height over the edge. Against measurements, this study's HSE06 values (r²SCAN's at metals) were off on average by 0.32 eV (28.4%) in 55 shifts of atoms at interfaces or defects (with the right sign in 50 of the 51 of 0.3 eV or more), 0.33 eV (12.1%) in 16 shifts between layers (with the right sign in 16 of the 16 of 0.3 eV or more) and 0.42 eV (42% of a typical shift of 1 eV) in 38 lines counted from another element's or from a metal's Fermi level. Our marks are 25% with nine right signs in ten for each of the first two groups, and 0.5 eV for the third. By those, the first misses. Without GeO₂'s values, whose miss led us to change Ge's PAW file, the first group was 0.29 eV (26.6%) off, and the first misses. 49 more measured values have no calculated one. A measured peak's assignment to a bonding is itself often inferred, and some were measured on another shell, as Ga's and Ge's 3d. Of the shifts in the first two groups, O's 12 were 0.50 eV (32.1%) off. As a test of the frozen core, HSE06's shifts between gas molecules were set against all-electron ΔSCF in PySCF: O 1s was, on average over 15 shifts, 0.02 eV (1%) off. Each value is one atom's, in one small model, and atoms of one bonding differ by a few tenths of an eV in a glass. The core is frozen but for the hole."], "members": [{"member": "a dangling bond on Ge, backed by two Si and one Ge (built at H106), 0.7 Å into the Si₀.₅Ge₀.₅ from interface 1: O209, 3.4 Å from the defect's centre, with bonds to two Si", "HSE06": -0.77, "r²SCAN": -0.74, "PBEsol": -0.67}, {"member": "a dangling bond on Ge, backed by two Si and one Ge (built at H107), 1.0 Å into the Si₀.₅Ge₀.₅ from interface 1: O195, 3.0 Å from the defect's centre, with bonds to two Si", "HSE06": -0.59, "r²SCAN": -0.56, "PBEsol": -0.48}, {"member": "a dangling bond on Ge, backed by two Si and one Ge (built at H109), 0.3 Å into the Si₀.₅Ge₀.₅ from interface 2: O172, 3.4 Å from the defect's centre, with bonds to two Si", "HSE06": -0.79, "r²SCAN": -0.76, "PBEsol": -0.69}], "agreement": {"margin": 0.1, "all methods": {"on_each_member's_sign": {"agree": 3, "disagree": 0}, "on_each_pair's_order": {"agree": 2, "disagree": 0, "too_close_to_tell": 1}}, "r²SCAN against HSE06": {"on_each_member's_sign": {"agree": 3, "disagree": 0}, "on_each_pair's_order": {"agree": 2, "disagree": 0, "too_close_to_tell": 1}, "mean_difference": 0.03, "mean_absolute_difference_as_percent_of_the_mean_size": 4.2, "mean_absolute_difference_in_changes_between_members_as_percent_of_their_mean_size": 0.0}, "PBEsol against HSE06": {"on_each_member's_sign": {"agree": 3, "disagree": 0}, "on_each_pair's_order": {"agree": 2, "disagree": 0, "too_close_to_tell": 1}, "mean_difference": 0.103, "mean_absolute_difference_as_percent_of_the_mean_size": 14.4, "mean_absolute_difference_in_changes_between_members_as_percent_of_their_mean_size": 5.0}}}, {"quantity": "the change that the defect makes in an atom's O 1s binding energy, in eV, with the defect in charge 0", "methods_and_checks": ["XPS binding energies by ΔSCF in VASP 6.6.1, with plane waves to 420 eV and PAW potentials, in the screened hybrid HSE06, the meta-GGA r²SCAN and the GGA PBEsol, each self-consistent. A binding energy is the total energy with one core electron taken from one atom, less the ground state's, with the atoms held. The valence electrons relax about the hole. The hole is spherical and has no spin, and the other core electrons are frozen, so there are no multiplets, spin–orbit splittings, satellites or widths. The structures were relaxed beforehand in our DFT code's HSE06. The runs have the one k-point (¼, ¼, ¼). The electron leaves the cell, and the hole's periodic images are removed by this study's own solution of Komsa and Pasquarello's model, with the layers' calculated optical permittivities. That leaves a lone hole at its nearest interface, with the thick layer on each side going on for ever, and with any layer of under 8.5 Å between them as it is. No layer has free carriers. The defect has the lowest form that a search found near its site, from starts that were built by rule or proposed by learned potentials. It's named as it was built, and its bonds show what it became. Only a few of the added and near atoms have a hole. Most near ones were picked for a bond to an added atom or for the largest change of their potential in our DFT code, so they aren't typical. Each charge has the spin that a search for lower electronic states found in our DFT code, and keeps it with the hole. Of the charges that stayed at the defect, those given are up to three that HSE06 has lowest as the Fermi level crosses the gap of Si₀.₅Ge₀.₅, with the one at its top, and the neutral one of a bare O vacancy. None under −4 was tried, and those over +4 only for some impurities and added protons. The defect's own images are removed by that model too, with static permittivities, and its cell is lined up with the clean stack at the far atoms. Each binding energy is calculated as a difference from the same line in a gas, and put on an absolute scale by the measured O 1s at 539.9 eV in H₂O (as given in Huang, J. Chem. Theory Comput., 20, 7990, 2024). A shift uses no measured value. The valence edge of Si₀.₅Ge₀.₅ is its bulk's, at the layer's middle in the clean stack, in each functional's own bands, and a crystal's includes spin–orbit coupling. Its distance from this cell's last filled level is our DFT code's, with r²SCAN's for PBEsol. A measurement from the Fermi level is higher by that level's height over the edge. Against measurements, this study's HSE06 values (r²SCAN's at metals) were off on average by 0.32 eV (28.4%) in 55 shifts of atoms at interfaces or defects (with the right sign in 50 of the 51 of 0.3 eV or more), 0.33 eV (12.1%) in 16 shifts between layers (with the right sign in 16 of the 16 of 0.3 eV or more) and 0.42 eV (42% of a typical shift of 1 eV) in 38 lines counted from another element's or from a metal's Fermi level. Our marks are 25% with nine right signs in ten for each of the first two groups, and 0.5 eV for the third. By those, the first misses. Without GeO₂'s values, whose miss led us to change Ge's PAW file, the first group was 0.29 eV (26.6%) off, and the first misses. 49 more measured values have no calculated one. A measured peak's assignment to a bonding is itself often inferred, and some were measured on another shell, as Ga's and Ge's 3d. Of the shifts in the first two groups, O's 12 were 0.50 eV (32.1%) off. As a test of the frozen core, HSE06's shifts between gas molecules were set against all-electron ΔSCF in PySCF: O 1s was, on average over 15 shifts, 0.02 eV (1%) off. Each value is one atom's, in one small model, and atoms of one bonding differ by a few tenths of an eV in a glass. The core is frozen but for the hole."], "members": [{"member": "a dangling bond on Ge, backed by two Si and one Ge (built at H106), 0.9 Å into the Si₀.₅Ge₀.₅ from interface 1: O209, 3.3 Å from the defect's centre, with bonds to two Si", "HSE06": -0.04, "r²SCAN": -0.05}, {"member": "a dangling bond on Ge, backed by two Si and one Ge (built at H107), 1.4 Å into the Si₀.₅Ge₀.₅ from interface 1: O195, 3.1 Å from the defect's centre, with bonds to two Si", "HSE06": -0.03, "r²SCAN": -0.04, "PBEsol": -0.04}, {"member": "a dangling bond on Ge, backed by two Si and one Ge (built at H109), 0.5 Å into the Si₀.₅Ge₀.₅ from interface 2: O172, 3.4 Å from the defect's centre, with bonds to two Si", "HSE06": -0.04, "r²SCAN": -0.05}], "agreement": {"margin": 0.1, "all methods": {"on_each_member's_sign": {"agree": 0, "disagree": 0, "too_close_to_tell": 3}, "on_each_pair's_order": {"agree": 0, "disagree": 0, "too_close_to_tell": 3}}, "r²SCAN against HSE06": {"on_each_member's_sign": {"agree": 0, "disagree": 0, "too_close_to_tell": 3}, "on_each_pair's_order": {"agree": 0, "disagree": 0, "too_close_to_tell": 3}, "mean_difference": -0.01, "mean_absolute_difference_as_percent_of_the_mean_size": null, "mean_absolute_difference_in_changes_between_members_as_percent_of_their_mean_size": null}}}]}